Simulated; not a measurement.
{"formula": "Cs2RbBAs2", "space_group": "C2/c", "property": "band gap under pressure", "method": {"name": "r²SCAN+rVV10, from cells of slightly less and more volume with the shape and atoms relaxed, at 0 K", "program": "dft", "known_error": "In our tests of r²SCAN on nine mostly stiff crystals without moments, the gap's dE/d ln V was on average 1.0 eV from the measured one and its dE/dP 7 meV per GPa, though a soft crystal's error per GPa can be many times that."}, "notes": ["The remaining notes are on the crystal's structure and ground state.", "The gap in r²SCAN+rVV10 is typically 20 to 30% too narrow, by our tests."], "caution": "Some of these results are doubtful; see the notes after them.", "structure": {"cell": {"a": 9.725, "b": 9.861, "c": 9.864, "beta": 110.8}, "sites": [["Cs", "8f", 0.1985, 0.052, 0.4824], ["Rb", "4e", 0, 0.648, 0.25], ["B", "4e", 0, 0.2921, 0.25], ["As", "8f", 0.1249, 0.2888, 0.1433]], "relaxed_in": "r²SCAN+rVV10", "starting_structure": "a calculated one, made by putting other elements into a structure from the Materials Project or the Crystallography Open Database and relaxing it with the learned potential PET-OMat"}, "values": {"gap_slope_with_pressure_meV_per_GPa": 17.5, "gap_slope_with_log_volume_eV": -0.29, "least_direct_gap_slope_with_log_volume_eV": -0.53, "hydrostatic_bulk_modulus_GPa": 16.5}, "ground_state": {"method": "r²SCAN+rVV10", "program": "dft", "energy_above_hull_meV_per_atom": 9, "band_gap_eV": 1.74, "magnetic_order": "none"}, "notes_on_the_results": {"notes": ["With 2% less and more volume (steps of 0.02 in ln V), and the shape and atoms relaxed, the pressure changes by +0.35 and −0.32 GPa, which is a bulk modulus of 16.5 GPa. Each 1% of volume changes a by 0.36%, b by 0.31% and c by 0.30%, and the angles too.", "The r²SCAN+rVV10 gap changes by +7 meV when squeezed and by −5 meV when stretched, so dE/d ln V is −0.29 eV and dE/dP is 17.5 meV per GPa.", "The least direct gap changes by +11 meV when squeezed and by −10 meV when stretched, so its dE/d ln V is −0.53 eV and its dE/dP is 32.2 meV per GPa.", "A slope of under 1 eV in the volume is within the method's error, so even its sign is unsure."]}, "run_times": {"this_property": ["r²SCAN+rVV10 relaxation in a fixed cell, 7 runs (12 atoms, 96 k-points): from 6 s (1 step) to 30 s (4 steps) on 16 vCPUs, summing to 1.9 min.", "r²SCAN+rVV10 single point with band energies, 3 runs (12 atoms, 24 k-points, bands at 56 k-points): 5 to 10 s each on 16 vCPUs, summing to 22 s.", "Together these used 37 vCPU-minutes."]}}